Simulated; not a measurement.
{"formula": "K2PbF6", "space_group": "P-3m1", "property": "Bader charges", "method": {"name": "r²SCAN, with Bader's analysis of the density", "program": "our DFT code", "known_error": "In our tests on over 100 crystals, our DFT code's and VASP's mean charges of an element differed by 0.01 e in the median, and by about 0.3 e at most, in perchlorates, where our DFT code's match a calculation with all the electrons."}, "notes": ["A Bader charge is not an oxidation state: in a salt it's usually smaller, and in an alloy it also counts how the atoms share the space.", "Our own script averages the atoms' charges, and gives any maximum of the density on a bond between two like atoms of a non-metal or metalloid to those atoms.", "The values leave out spin–orbit coupling.", "The remaining notes are on the crystal's structure and ground state.", "The gap of a halide in r²SCAN is typically 25 to 35% too narrow, by our tests."], "structure": {"cell": {"a": 6.019, "c": 4.565}, "sites": [["K", "2d", "1/3", "2/3", 0.2906], ["Pb", "1a", 0, 0, 0], ["F", "6i", 0.1692, 0.8308, 0.7608]], "relaxed_in": "r²SCAN", "starting_structure": "a calculated one, made by putting other elements into a structure from the Materials Project or the Crystallography Open Database and relaxing it with the learned potential PET-OMat"}, "values": {"mean_charges_e": {"K": 0.91, "Pb": 2.47, "F": -0.72}, "mean_basin_volumes_Å3": {"K": 19.1, "Pb": 12.9, "F": 15.4}}, "ground_state": {"method": "r²SCAN", "program": "our DFT code", "energy_above_hull_meV_per_atom": 0, "magnetic_order": "none"}, "run_times": {"this_property": ["Our DFT code, r²SCAN single point with Bader charges (9 atoms, 252 k-points): 4 s on 4 vCPUs (AMD EPYC)."]}}